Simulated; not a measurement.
{"formula": "Ca5LaS6", "space_group": "C2/m", "property": "Bader charges", "method": {"name": "r²SCAN, with Bader's analysis of the density", "program": "our DFT code", "known_error": "In our tests on over 100 crystals, our DFT code's and VASP's mean charges of an element differed by 0.01 e in the median, and by about 0.3 e at most, in perchlorates, where our DFT code's match a calculation with all the electrons."}, "notes": ["A Bader charge is not an oxidation state: in a salt it's usually smaller, and in an alloy it also counts how the atoms share the space.", "Our own script averages the atoms' charges, and gives any maximum of the density on a bond between two like atoms of a non-metal or metalloid to those atoms.", "Electrons between the atoms, as in an electride, count as an atom's unless the density has a maximum there."], "structure": {"cell": {"a": 7.017, "b": 12.149, "c": 7.013, "beta": 109.46}, "sites": [["Ca", "2a", 0, 0, 0], ["Ca", "4g", 0, 0.3331, 0], ["Ca", "4h", 0, 0.1667, 0.5], ["La", "2d", 0, 0.5, 0.5], ["S", "4i", 0.2468, 0, 0.753], ["S", "8j", 0.247, 0.1688, 0.2477]], "relaxed_in": "r²SCAN", "starting_structure": "a calculated one from the Alexandria database"}, "values": {"mean_charges_e": {"Ca": 1.49, "La": 1.78, "S": -1.54}, "mean_basin_volumes_Å3": {"Ca": 13.5, "La": 21.5, "S": 32.2}}, "ground_state": {"method": "r²SCAN", "program": "our DFT code", "energy_above_hull_meV_per_atom": 40, "magnetic_order": "none"}, "notes_on_the_results": {"notes": ["The remaining notes are on the crystal's structure and ground state.", "The ground state's Fermi level lies about 0.7 eV above a gap of about 2.6 eV, with 1 electron between them for every 12 atoms."]}, "run_times": {"this_property": ["Our DFT code, r²SCAN single point with Bader charges (12 atoms, 288 k-points): 14 s on 16 vCPUs (AMD EPYC)."]}}